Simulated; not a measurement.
{"material": "amorphous SiO₂/largely crystalline HfO₂ with an oxide layer of 50% Sc and 50% V", "family": "dipole layers between amorphous silica and largely crystalline hafnia", "design": {"dopant": "Sc", "codopant": "V", "share": 50}, "added_cations_1e14_per_cm2": {"Sc": 3.63, "V": 3.63}, "method": "Learned potentials made this structure. NEP89 quenched the two films, and PET-MAD relaxed them, and then, with every mass set to 25 u, melted the middle of the stack at 5000 K, held it at 3200 K for 4.5 ps, cooled it to 1400 K in 9 ps and then to 100 K, and relaxed it. r²SCAN at 500 eV (PAW, Γ point, dipole correction) then relaxed it for up to 12 steps, towards 0.12 eV/Å. Atoms tagged 0 stayed where the potentials put them, and those tagged 2 moved as one body. The undoped stacks' and crystalline oxides' values were calculated beforehand in the DFT code, with the same PAW files. A threshold shift is the vacuum step of a blank, which is the same stack with a layer of HfO₂, less this stack's.", "check_against_measurements": "This method missed its check: for six elements, differences between mean shifts were 0.32 V off, where 0.25 was allowed and predicting no change gives 0.44. That supports a large change's direction, and not its size. The other quantities are unchecked. Measured with Sc alone, in other stacks: −0.05 V for a whole film of its oxide, with fixed charge taken out (Adachi et al., ECS Transactions 11(4), 157, 2007). No measured shift was compared for V.", "limits": "There is no silicon channel, gate metal or fixed charge, and the layer was put at the interface by hand. The potentials have no explicit long-range electrostatics. PET-MAD's energies favour large dipoles more than r²SCAN's do, so it probably exaggerates differences between layers. The slab's free faces can set its gap. The melt's height is fixed by an assumed volume for each oxide, which the added thickness mostly repeats.", "note": "This is one small glass. Its step scatters from glass to glass by 0.6 to 1.2 V, depending on the layer, so only the mean of many is a prediction. A state's shares are as the DFT code divides it among the atoms, and another division would give other shares.", "zero_of_the_shifts": "The blank only adds HfO₂ to HfO₂, which should shift nothing, yet its vacuum step lies 0.26 ± 0.05 V from that of the stack with no layer, for an unknown cause. So the zero of these shifts is unsure by about that much, and those from the blank were mostly more negative than the measured ones. This layer's mean shift is negative from the blank and positive from the stack with no layer, so the calculation doesn't show which way it moves a threshold.", "threshold_shift_of_all_cells_V": {"mean": -0.174, "standard_error": 0.071, "cells": 126, "mean_from_the_stack_with_no_layer": 0.092}, "r2SCAN": {"vacuum_step_hafnia_less_silica_eV": -0.296, "slab_gap_eV": 1.705, "highest_filled_state_shares": {"O": 0.95, "Si": 0.0, "Hf": 0.04, "V": 0.0, "Sc": 0.01}, "lowest_empty_state_shares": {"O": 0.23, "Si": 0.01, "Hf": 0.0, "V": 0.76, "Sc": 0.01}, "threshold_shift_V": -1.254, "largest_force_left_eV_per_angstrom": 0.05, "dopants": {"Sc": {"effective_coordination_number": 5.09, "oxygen_bond_angstrom": 2.074, "share_of_its_oxygens_on_Si": 0.22, "share_of_its_oxygens_on_Hf": 0.65}, "V": {"effective_coordination_number": 4.14, "oxygen_bond_angstrom": 1.753, "share_of_its_oxygens_on_Si": 0.25, "share_of_its_oxygens_on_Hf": 0.38}}, "Si_O_Si_bridges": 44, "oxygens_on_one_Si": 8, "O_O_bonds": 0}, "structure_from_the_learned_potentials": {"cell_angstrom": [10.5, 10.5, 30.0], "elements": "O O Si O O O O O O O Si O O O Si Si O O Si Si O O Si Si O O Si O Si Si O Si Si Si Si Si O Si Si O Si O Si O O O O O Si O O O O O O Si O O O O O O O Si O O Si O O O O O Hf O O Hf O O O O O Hf Hf Hf O Hf O O O O Hf O O O Hf O O Hf Hf O O O O O O O Hf O O O Hf Hf Hf O O O O O O O O Hf O O O Hf Hf Hf O Hf O Hf O O Hf O O O O Hf Hf Hf O O O O O V O O O O O Sc V O O O O V Sc V O O Sc O O Sc", "tags": "010111010010110100001001011111000111000000000101000011110111110111111000211212212211112222212211112211211212211121122121221121121222211211221221111111111111111111111111", "positions_angstrom": [[8.918, 8.432, 8.665], [3.069, 10.449, 12.551], [9.775, 1.052, 7.431], [8.006, 10.234, 10.438], [9.137, 7.688, 11.129], [5.593, 0.579, 11.344], [4.837, 8.443, 8.263], [9.978, 6.275, 13.222], [6.283, 1.078, 8.878], [0.777, 1.049, 6.844], [6.238, 7.997, 12.18], [5.702, 6.305, 5.834], [0.314, 0.389, 11.494], [4.841, 6.407, 10.168], [7.134, 6.383, 6.706], [0.175, 10.334, 13.032], [3.78, 4.45, 5.579], [2.109, 9.531, 5.719], [1.842, 8.138, 6.56], [5.511, 2.351, 8.233], [9.136, 10.319, 13.58], [2.535, 3.349, 7.533], [4.111, 5.93, 6.23], [8.698, 3.52, 10.73], [6.579, 3.515, 8.01], [7.348, 8.472, 13.215], [0.337, 1.503, 10.311], [8.306, 8.896, 15.778], [7.912, 9.528, 14.338], [8.242, 8.626, 10.142], [4.159, 5.885, 7.854], [8.142, 3.76, 7.732], [2.794, 3.078, 9.102], [0.636, 5.374, 13.939], [1.806, 5.2, 11.313], [9.62, 6.23, 11.652], [8.94, 2.442, 7.131], [2.239, 0.499, 6.417], [9.228, 8.556, 7.074], [8.087, 7.658, 6.305], [5.133, 6.892, 8.697], [8.111, 5.044, 6.707], [3.501, 2.99, 6.268], [4.367, 2.756, 9.302], [4.866, 2.257, 6.758], [10.142, 2.823, 10.968], [2.849, 6.98, 5.911], [4.691, 4.283, 11.877], [3.508, 9.333, 8.592], [3.264, 0.193, 7.698], [6.653, 6.576, 8.249], [2.259, 8.384, 8.129], [6.745, 8.114, 10.623], [2.984, 6.333, 11.849], [0.494, 5.977, 10.786], [4.275, 10.155, 11.527], [0.204, 7.961, 6.617], [2.445, 4.356, 10.098], [7.549, 2.351, 10.905], [5.721, 6.514, 12.566], [4.782, 8.764, 12.245], [1.032, 0.896, 14.016], [8.663, 4.085, 9.243], [6.896, 0.933, 10.403], [3.562, 9.77, 10.128], [8.609, 4.925, 11.556], [4.583, 5.853, 11.629], [1.805, 1.907, 9.707], [3.452, 4.883, 18.853], [9.102, 10.183, 6.822], [2.8, 1.732, 5.486], [9.939, 0.973, 9.051], [10.398, 8.034, 24.087], [5.194, 10.353, 20.77], [6.996, 2.327, 18.773], [6.898, 2.786, 24.09], [1.671, 5.176, 20.881], [1.651, 4.08, 24.462], [3.398, 1.311, 22.7], [5.322, 0.371, 17.183], [10.396, 9.286, 22.504], [3.398, 2.785, 24.088], [0.174, 3.98, 17.034], [10.359, 9.168, 20.422], [7.202, 10.224, 18.797], [10.271, 3.968, 20.359], [8.648, 1.64, 24.514], [3.398, 6.562, 22.702], [6.899, 6.561, 22.702], [8.647, 9.329, 24.462], [8.648, 5.449, 22.989], [8.645, 10.454, 20.923], [10.399, 6.564, 22.698], [1.647, 1.638, 24.512], [1.617, 1.28, 19.028], [6.229, 7.805, 17.877], [7.468, 1.903, 16.283], [3.442, 3.67, 17.098], [3.398, 8.035, 24.089], [5.148, 1.639, 24.513], [1.655, 10.456, 20.868], [8.559, 4.133, 16.983], [10.398, 1.312, 22.701], [5.247, 2.585, 20.602], [4.482, 5.857, 16.786], [5.149, 6.889, 24.514], [6.753, 9.408, 16.978], [6.897, 9.284, 22.505], [10.397, 4.036, 22.507], [8.747, 8.01, 20.11], [7.05, 8.93, 20.42], [5.153, 1.033, 19.148], [6.9, 8.034, 24.089], [3.401, 7.502, 18.847], [0.206, 5.179, 18.643], [5.144, 4.08, 24.462], [8.645, 4.081, 24.464], [3.46, 2.595, 15.048], [6.898, 1.312, 22.702], [5.13, 5.182, 20.842], [8.65, 6.888, 24.514], [5.148, 0.199, 22.989], [1.44, 7.946, 20.279], [10.464, 0.015, 18.892], [3.398, 4.035, 22.504], [3.523, 3.688, 20.476], [6.945, 3.888, 20.392], [1.647, 0.199, 22.986], [5.424, 3.301, 16.598], [5.148, 5.449, 22.99], [5.147, 9.329, 24.462], [8.647, 0.2, 22.989], [6.898, 4.034, 22.506], [3.783, 7.724, 14.994], [3.346, 8.966, 20.303], [1.646, 9.33, 24.46], [8.652, 2.676, 20.676], [8.634, 5.144, 20.853], [3.398, 9.284, 22.505], [10.398, 2.785, 24.09], [5.156, 6.39, 18.899], [1.647, 5.45, 22.99], [1.647, 6.889, 24.514], [1.684, 2.584, 17.207], [3.294, 10.438, 18.951], [1.748, 6.492, 14.398], [5.756, 2.667, 13.765], [7.132, 3.248, 17.212], [5.346, 7.839, 20.402], [10.188, 2.612, 18.674], [1.389, 4.502, 12.723], [6.568, 10.327, 14.843], [3.61, 0.134, 14.977], [5.489, 1.426, 15.485], [3.403, 6.15, 15.508], [0.906, 8.917, 13.175], [3.646, 2.376, 18.704], [2.096, 5.139, 16.596], [0.072, 4.408, 15.063], [2.755, 1.149, 14.026], [8.758, 1.229, 19.327], [4.352, 3.439, 13.426], [3.294, 2.325, 12.665], [1.658, 2.682, 20.42], [1.835, 6.261, 19.223], [6.503, 4.834, 18.653], [4.027, 5.012, 14.355], [2.628, 8.093, 13.352]]}, "structure_after_r2SCAN": {"cell_angstrom": [10.5, 10.5, 30.0], "elements": "O O Si O O O O O O O Si O O O Si Si O O Si Si O O Si Si O O Si O Si Si O Si Si Si Si Si O Si Si O Si O Si O O O O O Si O O O O O O Si O O O O O O O Si O O Si O O O O O Hf O O Hf O O O O O Hf Hf Hf O Hf O O O O Hf O O O Hf O O Hf Hf O O O O O O O Hf O O O Hf Hf Hf O O O O O O O O Hf O O O Hf Hf Hf O Hf O Hf O O Hf O O O O Hf Hf Hf O O O O O V O O O O O Sc V O O O O V Sc V O O Sc O O Sc", "tags": "010111010010110100001001011111000111000000000101000011110111110111111000211212212211112222212211112211211212211121122121221121121222211211221221111111111111111111111111", "positions_angstrom": [[8.918, 8.432, 8.665], [3.166, 10.353, 12.594], [9.775, 1.052, 7.431], [8.033, 10.223, 10.435], [9.211, 7.681, 11.129], [5.64, 0.542, 11.341], [4.837, 8.443, 8.263], [10.083, 6.217, 13.224], [6.283, 1.078, 8.878], [0.777, 1.049, 6.844], [6.325, 7.944, 12.148], [5.702, 6.305, 5.834], [0.448, 0.381, 11.451], [4.86, 6.426, 10.168], [7.134, 6.383, 6.706], [0.335, 10.327, 12.99], [3.78, 4.45, 5.579], [2.109, 9.531, 5.719], [1.842, 8.138, 6.56], [5.511, 2.351, 8.233], [9.272, 10.335, 13.452], [2.535, 3.349, 7.533], [4.111, 5.93, 6.23], [8.72, 3.519, 10.732], [6.579, 3.515, 8.01], [7.465, 8.436, 13.14], [0.362, 1.5, 10.296], [8.571, 8.862, 15.624], [8.103, 9.5, 14.217], [8.295, 8.616, 10.156], [4.159, 5.885, 7.854], [8.142, 3.76, 7.732], [2.794, 3.078, 9.102], [0.777, 5.33, 13.913], [1.871, 5.205, 11.291], [9.688, 6.219, 11.662], [8.94, 2.442, 7.131], [2.239, 0.499, 6.417], [9.228, 8.556, 7.074], [8.087, 7.658, 6.305], [5.133, 6.892, 8.697], [8.111, 5.044, 6.707], [3.501, 2.99, 6.268], [4.367, 2.756, 9.302], [4.866, 2.257, 6.758], [10.159, 2.81, 10.956], [2.849, 6.98, 5.911], [4.749, 4.25, 11.779], [3.508, 9.333, 8.592], [3.264, 0.193, 7.698], [6.653, 6.576, 8.249], [2.259, 8.384, 8.129], [6.811, 8.066, 10.588], [3.048, 6.323, 11.834], [0.551, 5.975, 10.78], [4.337, 10.102, 11.524], [0.204, 7.961, 6.617], [2.464, 4.374, 10.051], [7.572, 2.344, 10.895], [5.813, 6.462, 12.536], [4.87, 8.704, 12.203], [1.197, 0.848, 14.005], [8.663, 4.085, 9.243], [6.924, 0.925, 10.396], [3.582, 9.756, 10.132], [8.658, 4.927, 11.554], [4.641, 5.826, 11.618], [1.817, 1.909, 9.683], [3.848, 4.85, 18.76], [9.102, 10.183, 6.822], [2.8, 1.732, 5.486], [9.939, 0.973, 9.051], [10.837, 7.967, 24.004], [5.618, 10.294, 20.69], [7.4, 2.263, 18.655], [7.337, 2.719, 24.006], [2.126, 5.117, 20.796], [2.09, 4.012, 24.378], [3.837, 1.244, 22.616], [5.682, 0.385, 17.092], [10.835, 9.218, 22.42], [3.837, 2.717, 24.004], [0.546, 3.904, 16.997], [10.778, 9.11, 20.341], [7.579, 10.136, 18.685], [10.684, 3.884, 20.292], [9.087, 1.573, 24.43], [3.837, 6.494, 22.618], [7.338, 6.494, 22.618], [9.085, 9.262, 24.378], [9.087, 5.381, 22.905], [9.071, 10.401, 20.827], [10.838, 6.496, 22.614], [2.086, 1.571, 24.428], [2.03, 1.218, 18.957], [6.494, 7.722, 17.608], [7.786, 1.93, 16.107], [3.802, 3.634, 17.04], [3.837, 7.968, 24.005], [5.587, 1.571, 24.43], [2.086, 10.4, 20.773], [8.934, 4.069, 17.009], [10.836, 1.245, 22.618], [5.672, 2.534, 20.509], [4.773, 5.783, 16.628], [5.588, 6.821, 24.43], [7.054, 9.371, 16.864], [7.336, 9.217, 22.422], [10.836, 3.968, 22.424], [9.172, 7.962, 20.005], [7.493, 8.893, 20.36], [5.555, 0.994, 19.077], [7.338, 7.966, 24.005], [3.8, 7.454, 18.776], [0.609, 5.09, 18.604], [5.583, 4.012, 24.379], [9.084, 4.013, 24.38], [3.734, 2.598, 14.974], [7.337, 1.244, 22.618], [5.549, 5.129, 20.748], [9.089, 6.821, 24.43], [5.587, 0.131, 22.905], [1.854, 7.892, 20.202], [10.885, -0.056, 18.8], [3.837, 3.968, 22.42], [3.938, 3.655, 20.394], [7.362, 3.848, 20.301], [2.086, 0.132, 22.903], [5.749, 3.27, 16.523], [5.587, 5.382, 22.906], [5.586, 9.262, 24.378], [9.086, 0.133, 22.905], [7.337, 3.966, 22.422], [3.907, 7.705, 14.958], [3.763, 8.918, 20.223], [2.085, 9.262, 24.376], [9.049, 2.604, 20.568], [9.056, 5.078, 20.76], [3.837, 9.216, 22.421], [10.837, 2.718, 24.006], [5.541, 6.346, 18.774], [2.086, 5.382, 22.906], [2.086, 6.821, 24.43], [2.07, 2.515, 17.116], [3.721, 10.382, 18.869], [1.881, 6.45, 14.365], [6.012, 2.726, 13.672], [7.486, 3.225, 17.135], [5.82, 7.783, 20.241], [10.607, 2.524, 18.602], [1.485, 4.458, 12.674], [6.784, 10.308, 14.737], [3.794, 0.137, 14.994], [5.814, 1.447, 15.402], [3.612, 6.098, 15.44], [0.991, 8.874, 13.112], [4.037, 2.335, 18.636], [2.391, 5.099, 16.537], [0.299, 4.329, 15.04], [2.936, 1.116, 14.024], [9.166, 1.156, 19.214], [4.551, 3.393, 13.364], [3.532, 2.197, 12.636], [2.071, 2.627, 20.337], [2.223, 6.214, 19.14], [6.863, 4.761, 18.535], [4.166, 4.989, 14.223], [2.712, 8.051, 13.345]]}, "run_times": ["melt and quench of 2 cells with the learned potential PET-MAD, 64 runs (168 atoms): 1,994 to 5,073 s each on 4 vCPUs (AMD EPYC, Intel Xeon).", "r²SCAN relaxation, 128 runs (168 atoms): 128 to 999 s each on 16 vCPUs (AMD EPYC, Intel Xeon).", "HSE06 single point, 4 runs (168 atoms): 721 to 1,553 s each on 16 vCPUs (AMD EPYC, Intel Xeon)."]}